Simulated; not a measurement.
{"formula": "Pd2Pt3Cu3", "space_group": "C2/m", "property": "optical response and colour of a metal", "method": {"name": "r²SCAN", "program": "dft", "known_error": "In our tests on 21 metals, its reflectance near 633 nm missed the measured one by 4 percentage points in the median, but by 19 to 28 in copper, TiN and AuAl₂, and in an earlier test by 38 in VN."}, "notes": ["The spectrum is that of independent particles, without local fields or spin–orbit coupling. The free electrons' damping isn't calculated, but taken as 0.1 eV. The transitions between bands are smeared by 0.1 eV, and their lifetimes, which would smooth peaks and dips, are left out.", "A reflectance is a flat surface's at normal incidence, and the colour is that of its mirror reflection in daylight. They and ε are means over polarisations. The film is free-standing and has that mean ε, and the sunlight is AM1.5G. The sphere is far smaller than the wavelength, and a value for a range is a mean over photon energy.", "r²SCAN puts the filled d bands of Cu too high, so any transitions from them begin too low, in a true metal by some tenths of an eV.", "The lowest plasmon is taken as the first energy at which ε₁ rises through zero with an ε₂ under 2, or under 5 if that zero is sharp."], "structure": {"cell": {"a": 5.386, "b": 10.908, "c": 4.629, "beta": 124.86}, "sites": [["Pd", "4g", 0, 0.2513, 0], ["Pt", "2a", 0, 0, 0], ["Pt", "4h", 0, 0.3776, 0.5], ["Cu", "2b", 0, 0.5, 0], ["Cu", "4h", 0, 0.1242, 0.5]], "relaxed_in": "r²SCAN", "starting_structure": "a calculated one from the Alexandria database"}, "values": {"unscreened_plasma_energy_of_free_electrons_eV": 4.22, "least_unscreened_plasma_energy_over_polarisations_eV": 3.73, "polarisation_of_plasmon_and_onset": "in the direction in which the crystal conducts best", "lowest_plasmon_eV": null, "interband_onset_eV": null, "reflectance_percent": {"450 nm": 62, "550 nm": 66, "633 nm": 68, "650 nm": 69}, "permittivity_at_633_nm": {"ε1": -13, "ε2": 23}, "interband_ε2": {"0.5 eV": 115, "0.75 eV": 92, "1 eV": 62, "1.25 eV": 44, "1.5 eV": 33, "2 eV": 22, "3 eV": 12, "5 eV": 5.1}, "plasmonic_quality_−ε1/ε2_at_633_nm": 0.59, "colour_CIELAB": {"L*": 85, "a*": 1, "b*": 3, "C*": 4}, "sunlight_absorbed_by_an_opaque_piece_percent": 30, "daylight_through_a_10_nm_film_percent": 21, "width_of_hyperbolic_range_eV": 0.0, "absorption_of_a_small_sphere_in_water_um2_per_um3": {"400 to 700 nm": 15, "700 to 1350 nm": 3.2}, "mean_interband_ε2_from_800_to_2500_nm": 66}, "ground_state": {"method": "r²SCAN", "program": "dft", "energy_above_hull_meV_per_atom": 34, "magnetic_order": "none"}, "notes_on_the_results": {"notes": ["The free electrons' plasma energy is 4.22 eV (4.5 along b, 4.4 at 14° from c and 3.7 at 48° from a). The plasmon is given for light polarised in the direction in which the crystal conducts best. That polarisation's ε₁ first rises through zero at 7.37 eV, but with an ε₂ of 3.3 that is too damped to count as a plasmon. With such a loss a zero counts only if its width is under a fifth of its energy, and this one's width is 5.91 eV. That polarisation has no plasmon up to 24 eV.", "For light polarised in the direction in which the crystal conducts best, the ε₂ of the transitions between bands is already over 1 at 0.3 eV, the lowest energy that is looked at, so no onset is given.", "At 633 nm, depending on the polarisation, the reflectance runs from 66 to 72%, a contrast of 5 points by the unrounded values.", "The absorption of a small sphere of it in water has no strong, clear peak between 0.5 and 5 eV, but rises to 94 μm² per μm³ by 5 eV. The sphere's plasmon needs ε₁ near −3.5 and a small ε₂.", "From 0.37 eV to 0.73 eV, ε₁ is negative for one polarisation and positive for another, and that is the widest of several such stretches. But to count as hyperbolic it has to be larger in size than ε₂ in both, and no such range is 0.05 eV wide. Within that stretch it comes nearest at 0.52 eV, where ε is −66 + 114i along b and 22 + 132i at 62° from a."]}, "run_times": {"this_property": ["r²SCAN single point with independent-particle optics (8 atoms, 540 k-points, 136 bands, k·p interpolation between the k-points): 3.8 min on 4 vCPUs (AMD EPYC)."]}}